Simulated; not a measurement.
{"formula": "La2IrCuAs2O2", "space_group": "P-4m2", "property": "band gap", "method": {"name": "HSE06, without phonons or spin–orbit coupling, but for the values that name the coupling", "program": "dft", "known_error": "In our tests HSE06 closed several narrow gaps, of up to 0.3 eV, and an optical one of 0.75 eV. A zero can also be false where the real crystal has a lower symmetry."}, "notes": ["The calculation keeps the crystal's symmetry, so it could miss a gap that needs orbitals or charges to order, or atoms to pair."], "values": {"band_gap_eV": 0.0, "band_gap_with_spin_orbit_eV": 0.0}, "structure": {"cell": {"a": 4.143, "c": 8.505}, "sites": [["La", "2g", 0, 0.5, 0.3598], ["Ir", "1a", 0, 0, 0], ["Cu", "1b", 0.5, 0.5, 0], ["As", "2g", 0, 0.5, 0.8484], ["O", "1c", 0.5, 0.5, 0.5], ["O", "1d", 0, 0, 0.5]], "relaxed_in": "r²SCAN", "starting_structure": "a calculated one from the Open Quantum Materials Database"}, "ground_state": {"method": "r²SCAN", "program": "dft", "energy_above_hull_meV_per_atom": 43, "band_gap_eV": 0.0, "band_gap_with_spin_orbit_eV": 0.0, "magnetic_order": "none"}, "notes_on_the_results": {"notes": ["When HSE06 is made self-consistent with spin–orbit coupling, there is still no gap."]}, "run_times": {"this_property": ["HSE06 single point with band energies (8 atoms, 128 k-points, bands at 4 k-points): 1.7 min on 16 vCPUs (AMD EPYC).", "HSE06 single point (8 atoms, 128 k-points): 54 s on 16 vCPUs (AMD EPYC).", "r²SCAN+SOC single point with band energies (8 atoms, 192 k-points, with a search for the band edges over many further k-points): 23 s on 16 vCPUs (AMD EPYC).", "HSE06+SOC single point with band energies (8 atoms, 128 k-points, bands at 4 k-points): 12 min on 16 vCPUs (AMD EPYC).", "Together these used 3.9 vCPU-hours."]}}